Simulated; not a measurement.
{"formula": "BaLa4Mn5O15", "space_group": "C2/m", "property": "band gap", "method": {"name": "HSE06, without phonons or spin–orbit coupling", "program": "dft", "known_error": "In our tests HSE06 and r²SCAN disagreed on which magnets are half-metals, as on Co₂MnSi and Co₂FeSi, and we have no test of one spin's gap against measurement."}, "notes": ["HSE06 exaggerates a metal's splitting of the spins, and can make a half-metal of one that really has no such gap, or no moments.", "The calculation keeps the crystal's symmetry, so it could miss a gap that needs orbitals or charges to order, or atoms to pair.", "The remaining notes are on the crystal's structure and ground state.", "r²SCAN+U can choose the wrong magnetic order, or give one to a crystal that really has none."], "caution": "The crystal's structure or ground state is in some doubt; see the notes after the results.", "values": {"band_gap_eV": 0.0, "gap_of_one_spin_eV": 4.6, "sizes_of_the_largest_moments_within_atomic_spheres_μB": {"Mn": 3.38}}, "structure": {"cell": {"a": 16.58, "b": 5.531, "c": 6.773, "beta": 105.8}, "sites": [["Ba", "2a", 0, 0, 0], ["La", "4i", 0.2008, 0, 0.7973], ["La", "4i", 0.4013, 0, 0.5934], ["Mn", "2c", 0, 0, 0.5], ["Mn", "4i", 0.2013, 0, 0.2997], ["Mn", "4i", 0.3997, 0, 0.1007], ["O", "2b", 0, 0.5, 0], ["O", "4f", 0.25, 0.25, 0.5], ["O", "4i", 0.1038, 0, 0.4088], ["O", "4i", 0.3043, 0, 0.2181], ["O", "8j", 0.0504, 0.2568, 0.6899], ["O", "8j", 0.1587, 0.2546, 0.0976]], "relaxed_in": "r²SCAN+U (U = 1.7 eV on Mn)", "starting_structure": "a calculated one from the Alexandria database"}, "ground_state": {"method": "r²SCAN+U", "program": "dft", "energy_above_hull_meV_per_atom": 11, "band_gap_eV": 0.0, "magnetic_order": "ferromagnetic", "kind_of_order_is_decided_in_this_method": false}, "notes_on_the_results": {"notes": ["It is a half-metal in HSE06: the minority spin has a gap of 4.60 eV, with the Fermi level about 2.7 eV above the gap's lower edge.", "In r²SCAN+U it is a half-metal too.", "The remaining notes are on the crystal's structure and ground state.", "The crystal comes out as a metal with its U, which suits insulators: a U favours moments, and an order of charges or orbitals that would open a gap can be missed."]}, "run_times": {"this_property": ["HSE06 single point with band energies (25 atoms, 60 k-points, bands at 13 k-points, spin-polarised): 1.8 min on 16 vCPUs (AMD EPYC).", "HSE06 single point with band energies (25 atoms, 60 k-points, bands at 13 k-points, spin-polarised): 1.7 min on 32 vCPUs (AMD EPYC).", "PBEsol+U single point, 6 runs (25 atoms, 9 k-points, spin-polarised): 10 to 22 s each on 4 vCPUs (AMD EPYC), summing to 93 s.", "PBEsol+U search for the lowest filling of the orbitals (25 atoms, 9 k-points, spin-polarised, light settings): 2.6 min on 4 vCPUs (AMD EPYC).", "Together these used 1.7 vCPU-hours."]}}